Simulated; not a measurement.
{"formula": "Tl2Np2TiSe6", "space_group": "C2/m", "property": "relaxed structure and formation energy", "method": {"name": "r²SCAN+rVV10", "program": "dft", "known_error": "On compounds of Pa to Cm in our tests, with or without rVV10, it missed over 50 measured formation enthalpies by 0.07 to 0.08 eV per atom and 147 volumes by 2.2% on average."}, "notes": ["A learned potential took the relaxation's first steps, and DFT finished it. No distortion of lower symmetry was looked for, except any that an order of spins or orbitals brings, so the crystal may be unstable against one.", "The values with spin–orbit coupling rest on a further run, with no atom moved and the spins started along c. All the others leave it out. With Pa to Cm we haven't tested the coupling's effect on the formation energy against measurement, and it can differ much between functionals and between programs.", "The hull is built from a list of measured and predicted phases of these elements, in the same method. Most of those were relaxed by a learned potential and then loosely by DFT, which in a few left the potential's cell as it was.", "In our tests the cohesive energies of 22 transition metals missed by 0.4 eV per atom on average, and a compound carries its elements' errors in proportion.", "In our tests the cohesive energies of Th to Cm missed by up to 1 eV per atom.", "Without spin–orbit coupling, which lowers free atoms of Tl, Pb, Bi and Po, the cohesive energy is too high.", "A label such as Se1 counts that element's sites, in the structure's order.", "Our list of phases has no other structure of this formula, so none was compared.", "A partly filled 5f shell has several states in r²SCAN, and a calculation can end in one that is up to 0.1 eV per atom above the lowest, with another gap and another ranking of the magnetic orders.", "The moments on neptunium are the spins alone, without the orbital moment, which opposes the spin and is usually as large or larger. The real moments on neptunium, and their order, may be quite different, or they may vanish.", "Neptunium has no stable isotope, so this crystal is radioactive.", "r²SCAN+rVV10 can give a metal moments that are too large, or that the real one lacks, and can choose the wrong order."], "caution": "Some of these results are doubtful; see the notes after them.", "structure": {"cell": {"a": 7.044, "b": 12.094, "c": 7.982, "beta": 107.95}, "sites": [["Tl", "4g", 0, 0.1744, 0], ["Np", "4h", 0, 0.333, 0.5], ["Ti", "2c", 0, 0, 0.5], ["Se", "4i", 0.2314, 0, 0.2966], ["Se", "8j", 0.2246, 0.1511, 0.7021]], "relaxed_in": "r²SCAN+rVV10", "before_relaxation": {"source": "a calculated one from the Alexandria database", "space_group": "C2/m", "cell": {"a": 6.95, "b": 11.94, "c": 8.22, "beta": 107.03}, "sites": [["Tl", "4g", 0, 0.1726, 0], ["Np", "4h", 0, 0.333, 0.5], ["Ti", "2c", 0, 0, 0.5], ["Se", "4i", 0.241, 0, 0.3014], ["Se", "8j", 0.2262, 0.1554, 0.6983]]}}, "values": {"formation_energy_eV_per_atom": -1.298, "energy_above_hull_meV_per_atom": 52, "cohesive_energy_eV_per_atom": 4.54, "band_gap_eV": 0.0, "states_at_fermi_level_per_eV_per_atom": 0.09, "unenhanced_sommerfeld_coefficient_mJ_per_K2_per_mol_of_atoms": 0.2, "density_g_per_cm3": 7.21, "volume_Å3_per_atom": 29.4, "magnetic_order": "antiferromagnetic", "kind_of_order_is_decided_in_this_method": true, "net_moment_μB_per_formula_unit": 0.0, "formation_energy_with_spin_orbit_eV_per_atom": -1.237, "band_gap_with_spin_orbit_eV": 0.0, "states_at_fermi_level_with_spin_orbit_per_eV_per_atom": 0.14, "dimensions_of_bonding": 3, "is_polar": false, "nearest_neighbours_Å": {"Ti–Se": 2.62, "Np–Se": 2.89, "Tl–Se": 3.21}, "neighbours": {"Tl": "6 Se (2 at 3.21, 2 at 3.25 and 2 at 3.32 Å) [TlSe₆ octahedron, angles 70 to 106°]", "Np": "6 Se (4 at 2.89 and 2 at 2.90 Å) [NpSe₆ octahedron, angles 80 to 95°]", "Ti": "6 Se (4 at 2.62 and 2 at 2.63 Å) [TiSe₆ octahedron]", "Se1": "1 Ti at 2.63 Å, 2 Np at 2.90 Å and 2 Tl at 3.21 Å", "Se2": "1 Ti at 2.62 Å, 2 Np at 2.89 Å and 2 Tl at 3.25 and 3.32 Å"}, "shortest_distances_of_other_pairs_Å": {"Tl–Tl": 3.97}, "lowest_mixture_of_other_formulas": [{"formula": "TlNpSe2", "space_group": "R-3m", "share_of_atoms": 0.727, "formation_energy_eV_per_atom": -1.367, "structure_is_from": "OQMD"}, {"formula": "TiSe2", "space_group": "P-3m1", "share_of_atoms": 0.273, "formation_energy_eV_per_atom": -1.304, "structure_is_from": "the Materials Project"}], "energy_above_that_mixture_meV_per_atom": 52}, "notes_on_the_results": {"notes": ["The states at the Fermi level are averaged over about 0.1 eV. Its bands overlap so little that this average may be what gives it most of them, so they and the Sommerfeld coefficient are only rough.", "Through its 6 Se, Tl shares edges with 3 Tl, 4 Np and 2 Ti, and corners with 4 Np and 2 Ti. Through its 6 Se, Np shares edges with 4 Tl, 3 Np and 3 Ti, and corners with 4 Tl. Through its 6 Se, Ti shares edges with 4 Tl and 6 Np, and corners with 4 Tl.", "The formation energy is relative to hcp Tl, α-Np, ω-Ti (lower in r²SCAN+rVV10 than its usual form) and trigonal Se.", "It has no gap, as the valence and conduction bands overlap, by at least 0.06 eV. r²SCAN puts the filled 5f levels of neptunium too high and the empty ones too low, which can close a gap.", "With spin–orbit coupling it has no gap, as the valence and conduction bands overlap by at least 0.19 eV. Without it there is none, as they overlap by at least 0.06 eV. The two overlaps come from different k-points, so a change in them needn't all be the coupling's.", "Its bands, in r²SCAN+rVV10, touch or overlap only slightly, and that functional can close a real gap."]}, "run_times": {"relaxation_and_ground_state": ["The learned potential PET-OMat, first guess at the structure, which DFT may not use (11 atoms): 12 s on 4 vCPUs (AMD EPYC).", "r²SCAN+rVV10 single point (11 atoms, 30 k-points, spin-polarised): 11 min on 4 vCPUs (Intel Xeon).", "r²SCAN+rVV10 single point, 14 runs (spin-polarised, light settings): from 21 s (11 atoms, 96 k-points) to 19 min (22 atoms, 48 k-points) on 16 vCPUs, summing to 96 min.", "r²SCAN+rVV10 relaxation, with its SCF unconverged, 3 runs (spin-polarised): from 4.0 min (11 atoms, 135 k-points) to 5.8 min (22 atoms, 75 k-points) on 16 vCPUs, summing to 15 min.", "r²SCAN+rVV10 relaxation, 4 runs (11 atoms, spin-polarised): from 2.3 min (294 k-points, 2 steps) to 47 min (135 k-points, 10 steps) on 16 vCPUs, summing to 55 min.", "r²SCAN+rVV10 relaxation, 2 runs (22 atoms, spin-polarised): 23 min (147 k-points, 2 steps) and 28 min (75 k-points, 4 steps) on 32 vCPUs (Intel Xeon).", "r²SCAN+rVV10 single point, with its SCF unconverged (22 atoms, 48 k-points, spin-polarised, light settings): 5.3 min on 16 vCPUs (Intel Xeon).", "r²SCAN+rVV10 single point with band energies, 3 runs (22 atoms, 147 k-points, spin-polarised): from 7.9 min (bands at 32 k-points) to 19 min (bands at 129 k-points) on 32 vCPUs (Intel Xeon), summing to 43 min.", "r²SCAN+rVV10 single point with band energies, with its SCF unconverged, 2 runs (22 atoms, 147 k-points, spin-polarised): 9.2 min (bands at 32 k-points) and 11 min (bands at 129 k-points) on 16 vCPUs (Intel Xeon).", "r²SCAN+rVV10 single point with density of states (22 atoms, 30 k-points, 240-point k-mesh for the density of states, spin-polarised): 5.9 min on 16 vCPUs (AMD EPYC).", "r²SCAN+rVV10+SOC single point with density of states (22 atoms, 30 k-points, 240-point k-mesh for the density of states): 18 min on 16 vCPUs (AMD EPYC).", "r²SCAN+rVV10+SOC single point with band energies (22 atoms, 30 k-points, bands at 8 k-points): 26 min on 16 vCPUs (Intel Xeon).", "Together these used 115 vCPU-hours."]}}